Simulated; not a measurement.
{"formula": "CaTi4S8", "space_group": "R-3m", "property": "band gap", "method": {"name": "HSE06, without phonons or spin–orbit coupling", "program": "dft", "known_error": "In our tests HSE06 and r²SCAN disagreed on which magnets are half-metals, as on Co₂MnSi and Co₂FeSi, and we have no test of one spin's gap against measurement."}, "notes": ["HSE06 exaggerates a metal's splitting of the spins, and can make a half-metal of one that really has no such gap, or no moments.", "The calculation keeps the crystal's symmetry, so it could miss a gap that needs orbitals or charges to order, or atoms to pair."], "caution": "Some of these results are doubtful; see the notes after them.", "values": {"band_gap_eV": 0.0}, "structure": {"cell": {"a": 6.878, "c": 20.168}, "sites": [["Ca", "3a", 0, 0, 0], ["Ti", "3b", 0, 0, 0.5], ["Ti", "9d", 0.5, 0, 0.5], ["S", "6c", 0, 0, 0.2361], ["S", "18h", 0.165, 0.835, 0.5711]], "relaxed_in": "r²SCAN", "starting_structure": "a calculated one from the Materials Project"}, "ground_state": {"method": "r²SCAN", "program": "dft", "energy_above_hull_meV_per_atom": 0, "band_gap_eV": 0.0, "magnetic_order": "ferromagnetic", "kind_of_order_is_decided_in_this_method": false}, "notes_on_the_results": {"notes": ["It is a half-metal in HSE06: the minority spin has a gap of 1.21 eV, with the Fermi level about 1.1 eV above the gap's lower edge.", "In r²SCAN it isn't a half-metal.", "HSE06's run for the gap ends with other moments than the ground state's: the net moment per formula unit goes from 0.49 to 2.00 μB and the moment on one Ti goes from 0.05 to 0.37 μB.", "The remaining notes are on the crystal's structure and ground state.", "The magnetic order is undecided, since the lowest states are too close to rank with confidence. DFT often gives a metal weak moments that the real one lacks, so this one's may not be real."]}, "run_times": {"this_property": ["HSE06 single point with band energies (13 atoms, 4×4×4 k-mesh, bands at 6 k-points, spin-polarised): 98 s on 16 vCPUs (AMD EPYC).", "HSE06 single point with band energies (13 atoms, 4×4×4 k-mesh, bands at 6 k-points, spin-polarised): 87 s on 32 vCPUs (AMD EPYC).", "PBEsol+U single point, 10 runs (13 atoms, 16 k-points, spin-polarised): 11 s to 2.0 min each on 4 vCPUs (AMD EPYC), summing to 9.5 min.", "PBEsol+U search for the lowest filling of the orbitals (13 atoms, 16 k-points, spin-polarised, light settings): 3.8 min on 4 vCPUs (AMD EPYC).", "PBEsol+U single point, 2 runs (13 atoms, 16 k-points, spin-polarised): 11 to 16 s each on 4 vCPUs (AMD EPYC).", "Together these used 2.1 vCPU-hours."]}}